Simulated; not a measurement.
{"formula": "In2BiAs", "space_group": "P-4m2", "property": "band gap", "method": {"name": "HSE06, without phonons or spin–orbit coupling, but for the values that name the coupling", "program": "dft", "known_error": "In our tests HSE06 closed several narrow gaps, of up to 0.3 eV, and an optical one of 0.75 eV. A zero can also be false where the real crystal has a lower symmetry."}, "caution": "The crystal's structure or ground state is in some doubt; see the notes after the results.", "values": {"band_gap_eV": 0.0, "band_gap_with_spin_orbit_eV": 0.0}, "structure": {"cell": {"a": 4.511, "c": 6.434}, "sites": [["In", "2g", 0, 0.5, 0.2735], ["Bi", "1a", 0, 0, 0], ["As", "1c", 0.5, 0.5, 0.5]], "relaxed_in": "r²SCAN+rVV10", "starting_structure": "a calculated one from the Alexandria database"}, "ground_state": {"method": "r²SCAN+rVV10", "program": "dft", "energy_above_hull_meV_per_atom": 45, "band_gap_eV": 0.0, "band_gap_with_spin_orbit_eV": 0.0, "magnetic_order": "none"}, "notes_on_the_results": {"notes": ["The bands touch, cross or nearly do, so any gap is under 0.05 eV.", "The band edges aren't followed once the gap has closed, so how far the bands overlap or have crossed is unknown.", "When HSE06 is made self-consistent with spin–orbit coupling, any gap is still under 0.05 eV.", "The remaining notes are on the crystal's structure and ground state.", "The ground state's bands, in r²SCAN+rVV10, touch or overlap only slightly, and that functional can close a real gap."]}, "run_times": {"this_property": ["HSE06 single point with band energies (4 atoms, 108 k-points, bands at 3 k-points): 21 s on 16 vCPUs (Intel Xeon).", "HSE06+SOC single point with band energies, 4 runs (4 atoms, 108 k-points): from 34 s (bands at 1 k-point) to 2.6 min (bands at 6 k-points) on 16 vCPUs, summing to 6.8 min.", "Together these used 1.9 vCPU-hours."]}}